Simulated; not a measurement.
{"material": "amorphous Si₇₅Al₂₅ oxide", "nominal_atomic_percent": {"Al": 8.7, "O": 65.22, "Si": 26.09}, "how_its_cells_were_made": "The learned potential PET-MAD-S 1.6 cooled 6 melts of about 100 atoms (starting temperature 4000 to 4500 K) at 89 to 99 K/ps, with its pressure corrected to DFT's, to 45% of their starting temperature, and then to 300 K in a few ps. VASP, in r²SCAN+rVV10 without spin, then relaxed each glass's atoms and volume at 0 K. Springs kept the hot anions from pairing. So fast a quench leaves more disorder than a real glass has, and the composition may really crystallise or unmix.", "cell": "Number 3 of 6. One cell's values scatter about the glass's.", "atoms_in_the_cell": {"Al": 8, "O": 64, "Si": 26}, "structure": {"method": "A learned potential's quench, last relaxed in r²SCAN+rVV10 by our DFT code.", "cubic_cell_side_angstrom": 11.356, "positions_angstrom": {"Al": [[0.0, 5.8, 1.0], [7.28, 0.36, 8.88], [7.73, 9.78, 4.81], [5.57, 10.25, 2.92], [2.26, 9.27, 4.53], [2.77, 0.51, 3.76], [10.67, 5.19, 8.01], [11.18, 3.04, 10.92]], "O": [[11.08, 11.15, 6.92], [6.35, 4.39, 5.48], [3.97, 10.24, 9.72], [0.94, 5.03, 7.52], [3.51, 1.45, 9.9], [5.67, 5.66, 10.92], [6.42, 10.91, 4.45], [10.5, 1.19, 1.89], [0.68, 6.78, 11.13], [9.22, 3.03, 11.26], [9.84, 9.66, 8.61], [5.08, 8.6, 3.0], [1.84, 10.92, 5.15], [7.58, 8.57, 3.63], [0.6, 10.58, 1.33], [9.05, 5.12, 4.06], [2.99, 11.17, 0.63], [7.79, 1.1, 0.95], [6.75, 7.36, 1.3], [2.74, 7.83, 9.75], [1.12, 5.74, 4.89], [9.7, 4.96, 6.62], [2.83, 6.55, 6.76], [10.28, 7.12, 5.05], [1.42, 1.78, 6.31], [3.54, 8.78, 5.54], [2.59, 10.15, 2.97], [8.62, 0.47, 7.86], [4.51, 0.29, 3.3], [0.63, 9.28, 10.14], [10.06, 10.93, 11.0], [2.75, 4.02, 5.83], [3.75, 2.39, 7.55], [5.09, 3.57, 9.51], [8.42, 3.34, 2.34], [5.87, 1.24, 8.67], [6.05, 2.35, 3.67], [4.51, 8.31, 7.96], [1.0, 8.26, 4.09], [1.58, 1.55, 3.06], [0.42, 1.45, 10.97], [8.4, 2.74, 4.87], [7.37, 10.78, 10.3], [7.79, 6.6, 5.8], [7.65, 4.39, 9.6], [5.35, 0.57, 0.05], [6.66, 3.37, 0.36], [9.85, 6.5, 8.87], [11.25, 6.39, 2.59], [7.55, 7.23, 10.1], [6.15, 1.68, 5.92], [10.44, 3.96, 9.42], [2.24, 8.61, 0.81], [5.27, 6.79, 6.02], [0.31, 4.16, 0.69], [10.75, 3.14, 3.59], [8.82, 9.93, 6.09], [9.7, 8.36, 10.89], [6.26, 6.27, 3.63], [5.21, 8.21, 10.59], [10.95, 0.76, 4.53], [3.71, 1.55, 5.05], [9.39, 5.7, 11.24], [6.62, 10.27, 1.57]], "Si": [[11.34, 1.67, 3.22], [2.9, 2.47, 6.21], [1.53, 8.07, 10.79], [10.4, 9.6, 10.13], [1.88, 5.34, 6.26], [3.95, 0.15, 10.74], [9.58, 10.64, 7.33], [2.11, 10.08, 1.42], [6.29, 7.15, 11.12], [9.21, 3.58, 3.73], [6.8, 2.9, 5.04], [6.21, 4.25, 10.43], [6.41, 7.69, 2.86], [6.81, 11.29, 0.37], [0.24, 6.86, 4.1], [11.09, 0.37, 0.6], [4.58, 2.15, 8.89], [4.11, 8.64, 9.49], [9.14, 7.04, 10.19], [9.09, 4.37, 10.29], [0.61, 0.47, 5.77], [4.01, 7.63, 6.56], [5.39, 1.09, 4.53], [7.96, 2.67, 0.99], [9.24, 5.95, 5.46], [6.4, 5.99, 5.23]]}}, "density": {"method": "The volume that VASP's r²SCAN+rVV10 gave after the learned potential's quench.", "known_error": "It was 4% from the measured density (root mean square) in 45 oxide glasses and dense films.", "g_per_cm3": 2.23}, "thermal_conductivity": {"method": "Calculated by the harmonic theory of Allen and Feldman, in r²SCAN+rVV10 without spin, by our plane-wave PAW DFT code. That relaxed the cell's atoms again at its volume, to 0.003 eV/Å, and found its force constants by perturbation theory, at 500 eV and Γ. They were interpolated to 4×4×4 wavevectors, with the long-ranged forces of the Born charges. A mode's diffusivity sums its couplings to the others by the heat flux, and we gave that sum's delta function a Gaussian's standard deviation of 1.5 meV, which is four spacings of the lower half of the modes. The modes have Bose–Einstein statistics, and the structure is frozen at every temperature. Anharmonicity, the long free paths of sound waves, any electrons' heat and a film's interfaces are left out.", "known_error": "It usually reads low, and it failed its check on films. For about 55 bulk oxide glasses at room temperature, it gave a median 0.8 of the measured value, and 0.65 to 1.1 for eight in ten. About a quarter of those were measured as diffusivities, which we multiplied by our own heat capacities. For 19 oxide and nitride films the median was 0.8 too, but that range was 0.5 to 1.6, and it predicted the changes between one laboratory's films no better than assuming none. In–Zn and In–Ga–Zn oxides read 0.45 to 0.75, and no oxide of Hf or Zr could be checked. Other temperatures are nearly unchecked, and the cold values can be much lower still, as Si₃N₄'s was at 100 K.", "at_300_k_w_per_m_k": 0.916, "along_x_y_and_z_at_300_k_w_per_m_k": [0.902, 0.911, 0.936], "by_temperature_w_per_m_k": {"100 K": 0.442, "150 K": 0.622, "200 K": 0.75, "250 K": 0.845, "300 K": 0.916, "400 K": 1.01, "500 K": 1.08, "600 K": 1.11}}, "dielectric_response": {"method": "Perturbation theory in r²SCAN+rVV10 by our DFT code, on a shifted 2×2×2 mesh, with the ions' part from the harmonic modes at Γ. One soft mode can dominate that part in a cell.", "known_error": "These weren't themselves checked against measurements. In 356 oxide cells both constants were a median 2% above those of a method in VASP, whose static constant erred by about 25% against measured oxides. That one was 1.6 to 1.8 times too high for five of nine films with much La or Zr, and only 0.4 to 0.6 of the four highest measured constants, those of Nb₂O₅, SrTa₂O₆, LaLuO₃ and a bismuth borate.", "electronic_dielectric_constant": 2.18, "static_dielectric_constant": 4.24, "mean_born_charges_e": {"Al": 2.57, "O": -1.61, "Si": 3.18}}, "run_times": ["r²SCAN+rVV10 relaxation, perturbation theory with a field and Allen–Feldman sums in our DFT code (98 atoms): 461 s on 16 vCPUs (AMD EPYC)."]}